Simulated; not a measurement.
{"formula": "BaMn2As2", "space_group": "I4/mmm", "property": "a calculation that gave no result", "of": "the paramagnet's gap, local moment and mass enhancement, from its frontier d bands alone", "method": {"name": "DMFT on the frontier bands, starting from the crystal as relaxed in r²SCAN", "program": "Quantum ESPRESSO 7.5", "settings": {"bands": "r2scan", "kelvin": 600}, "in_general": "Dynamical mean-field theory, by quantum Monte Carlo without magnetic order, on only the r²SCAN d bands at the Fermi level, which must stand apart. U and J come from the constrained RPA, raised by 15% (PBEsol's by 30%) where only some d orbitals count. Only density–density terms are kept. Correlations between atoms, spin–orbit coupling and other bands, which may narrow a gap, are left out. Quantum ESPRESSO gives the bands, our DFT code U and J, w2dynamics the impurity's solution, and TRIQS the lattice sums. Our own scripts choose the bands, run the loop, fit the self-energy, and derive gaps, masses and γ."}, "notes": ["Its times may leave out other runs that it had begun."], "structure": {"cell": {"a": 4.162, "c": 13.491}, "sites": [["Ba", "2a", 0, 0, 0], ["Mn", "4d", 0, 0.5, 0.25], ["As", "4e", 0, 0, 0.3593]], "relaxed_in": "r²SCAN", "starting_structure": "a calculated one from the Materials Project"}, "notes_on_the_results": {"notes": ["In r²SCAN without spin, other bands cross Mn's d bands or pass the Fermi level beside them, and this tool doesn't disentangle bands, so neither some of the d orbitals nor all five can be treated alone. Its states at the Fermi level are mostly of three d orbitals. Bands from beneath, largely Mn's other d states, cross or mix with their bands in 81% of the zone, about 0.7 eV above the Fermi level. Bands from above, largely Mn's other d states, cross or mix with their bands in 45% of the zone, about 0.8 eV above the Fermi level. Bands from above, with little of Mn's d character, cross or mix with all five orbitals' bands in 17% of the zone."]}, "run_times": {"this_calculation": ["Quantum ESPRESSO, r²SCAN ground state and orbital-projected bands (5 atoms): 4.4 min on 16 vCPUs (Intel Xeon)."]}}